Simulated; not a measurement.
{"material": "amorphous SiO₂/largely crystalline HfO₂ with an oxide layer of 75% Sc and 25% P", "family": "dipole layers between amorphous silica and largely crystalline hafnia", "design": {"dopant": "P", "codopant": "Sc", "share": 75}, "added_cations_1e14_per_cm2": {"P": 1.81, "Sc": 5.44}, "method": "Learned potentials made this structure. NEP89 quenched the two films, and PET-MAD relaxed them, and then, with every mass set to 25 u, melted the middle of the stack at 5000 K, held it at 3200 K for 4.5 ps, cooled it to 1400 K in 9 ps and then to 100 K, and relaxed it. r²SCAN at 500 eV (PAW, Γ point, dipole correction) then relaxed it for up to 12 steps, towards 0.12 eV/Å. Atoms tagged 0 stayed where the potentials put them, and those tagged 2 moved as one body. The undoped stacks' and crystalline oxides' values were calculated beforehand in the DFT code, with the same PAW files. A threshold shift is the vacuum step of a blank, which is the same stack with a layer of HfO₂, less this stack's. In trials with P alone, no chain of bonds joined the silica to the hafnia in 3 of 16 cells. The shift of such a cell is that of two separate faces with the oxide between them, and not of a bonded gate stack.", "check_against_measurements": "This method missed its check: for six elements, differences between mean shifts were 0.32 V off, where 0.25 was allowed and predicting no change gives 0.44. That supports a large change's direction, and not its size. The other quantities are unchecked. No measured shift was compared for P. Measured with Sc alone, in other stacks: −0.05 V for a whole film of its oxide, with fixed charge taken out (Adachi et al., ECS Transactions 11(4), 157, 2007).", "limits": "There is no silicon channel, gate metal or fixed charge, and the layer was put at the interface by hand. The potentials have no explicit long-range electrostatics. PET-MAD's energies favour large dipoles more than r²SCAN's do, so it probably exaggerates differences between layers. The slab's free faces can set its gap. The melt's height is fixed by an assumed volume for each oxide, which the added thickness mostly repeats.", "note": "This is one small glass. Its step scatters from glass to glass by 0.6 to 1.2 V, depending on the layer, so only the mean of many is a prediction. A state's shares are as the DFT code divides it among the atoms, and another division would give other shares.", "zero_of_the_shifts": "The blank only adds HfO₂ to HfO₂, which should shift nothing, yet its vacuum step lies 0.26 ± 0.05 V from that of the stack with no layer, for an unknown cause. So the zero of these shifts is unsure by about that much, and those from the blank were mostly more negative than the measured ones. This layer's mean shift is negative from the blank and positive from the stack with no layer, so the calculation doesn't show which way it moves a threshold.", "threshold_shift_of_all_cells_V": {"mean": -0.219, "standard_error": 0.077, "cells": 128, "mean_from_the_stack_with_no_layer": 0.046}, "r2SCAN": {"vacuum_step_hafnia_less_silica_eV": -0.079, "slab_gap_eV": 3.288, "highest_filled_state_shares": {"O": 0.96, "Si": 0.0, "Hf": 0.04, "Sc": 0.0, "P": 0.0}, "lowest_empty_state_shares": {"O": 0.57, "Si": 0.39, "Hf": 0.0, "Sc": 0.04, "P": 0.0}, "threshold_shift_V": -1.782, "largest_force_left_eV_per_angstrom": 0.089, "dopants": {"P": {"effective_coordination_number": 3.96, "oxygen_bond_angstrom": 1.541, "share_of_its_oxygens_on_Si": 0.25, "share_of_its_oxygens_on_Hf": 0.62}, "Sc": {"effective_coordination_number": 4.47, "oxygen_bond_angstrom": 2.053, "share_of_its_oxygens_on_Si": 0.43, "share_of_its_oxygens_on_Hf": 0.61}}, "Si_O_Si_bridges": 38, "oxygens_on_one_Si": 19, "O_O_bonds": 0}, "structure_from_the_learned_potentials": {"cell_angstrom": [10.5, 10.5, 29.0], "elements": "O O O O Si O Si O O O O O Si O O Si Si Si O Si Si O O O Si O Si O O Si O O O Si O O O O O Si Si O O Si O O O O O Si Si O O O O O O Si Si O Si O O O Si Si O O Si O O Si O Hf Hf O O O O O O O O O O O O Hf O O Hf Hf O O O Hf Hf O O Hf O Hf Hf O Hf Hf Hf Hf O O Hf O Hf O O O O O O O O O O Hf O O O O Hf Hf Hf Hf O O O O Hf O Hf O O Hf O O O O Sc O O P P O Sc O O O O Sc Sc Sc O O O Sc O O", "tags": "0100111100100001010001101111000100100000111011001000101111110001101011012121122222111221122212221112111211211122221211112111212221121222222121111111111111111111111111", "positions_angstrom": [[7.958, 3.794, 7.537], [5.875, 8.306, 9.922], [5.118, 6.359, 5.237], [9.864, 5.05, 5.986], [2.924, 9.686, 9.496], [0.803, 2.905, 9.682], [3.131, 4.96, 10.527], [4.826, 10.141, 14.85], [9.252, 0.925, 7.688], [0.346, 1.408, 5.555], [3.365, 4.083, 11.865], [6.62, 9.999, 7.551], [1.799, 3.466, 8.499], [5.679, 4.941, 7.326], [5.818, 0.955, 5.378], [1.3, 8.949, 15.344], [1.825, 1.175, 6.233], [4.588, 7.687, 10.818], [1.164, 7.209, 6.444], [4.845, 2.131, 5.929], [5.746, 4.946, 5.693], [6.365, 3.48, 9.617], [6.731, 9.917, 12.39], [1.703, 10.051, 6.238], [0.917, 1.442, 10.494], [4.227, 6.165, 10.361], [8.849, 5.764, 13.707], [8.65, 4.066, 10.732], [5.318, 7.782, 7.567], [0.31, 5.913, 7.018], [3.46, 8.271, 5.892], [0.691, 1.96, 12.007], [8.858, 8.914, 8.717], [5.643, 9.071, 8.5], [3.238, 8.602, 10.639], [2.117, 8.838, 8.317], [7.311, 4.863, 5.228], [4.976, 3.59, 5.177], [1.847, 2.175, 7.521], [2.095, 8.552, 6.719], [9.483, 7.564, 9.222], [3.25, 1.14, 13.363], [7.738, 0.322, 9.994], [9.296, 1.217, 6.059], [10.029, 4.873, 13.01], [3.184, 3.941, 9.2], [4.357, 10.012, 8.818], [9.771, 6.56, 8.043], [5.026, 7.818, 12.328], [6.4, 3.652, 8.01], [5.002, 7.804, 5.967], [8.697, 2.614, 5.483], [9.685, 7.041, 10.646], [8.28, 0.032, 5.509], [10.323, 0.384, 9.9], [8.06, 6.874, 12.867], [1.625, 5.543, 10.549], [9.013, 0.071, 9.038], [7.681, 0.448, 11.639], [0.852, 7.065, 17.927], [6.719, 10.214, 5.914], [3.318, 1.574, 5.655], [5.481, 2.404, 7.439], [9.185, 0.073, 12.216], [9.696, 10.084, 13.671], [8.514, 4.124, 6.04], [2.261, 0.557, 10.089], [6.064, 8.851, 5.289], [7.203, 3.483, 11.012], [6.288, 4.463, 12.03], [1.253, 4.799, 7.75], [3.496, 0.532, 14.823], [6.31, 2.39, 22.0], [8.627, 8.274, 16.115], [7.775, 2.387, 23.392], [5.364, 2.568, 18.233], [5.123, 4.146, 20.128], [1.057, 5.89, 22.003], [1.057, 9.394, 21.999], [1.06, 2.393, 22.009], [9.033, 9.403, 21.802], [3.821, 7.644, 23.758], [8.674, 2.447, 18.379], [10.478, 0.324, 19.824], [6.639, 8.397, 15.496], [6.627, 4.136, 23.822], [3.784, 9.404, 21.803], [1.922, 2.977, 16.592], [2.23, 2.419, 18.714], [3.819, 4.142, 23.769], [5.197, 7.638, 22.293], [7.779, 5.887, 23.391], [4.668, 0.71, 20.163], [1.382, 7.643, 23.811], [9.035, 2.391, 21.81], [5.191, 0.64, 22.292], [6.596, 8.166, 13.422], [4.934, 7.78, 20.216], [8.184, 10.132, 16.829], [10.441, 0.643, 22.294], [8.509, 8.042, 18.633], [0.326, 8.981, 18.789], [4.044, 9.421, 19.51], [6.632, 7.638, 23.818], [4.45, 6.021, 19.528], [8.803, 1.604, 16.408], [7.78, 9.392, 23.388], [3.97, 2.481, 19.657], [2.206, 9.372, 18.886], [3.675, 1.875, 15.823], [2.529, 5.89, 23.388], [6.306, 9.389, 22.003], [2.528, 2.391, 23.397], [9.067, 4.142, 23.766], [0.114, 3.924, 20.145], [1.375, 0.64, 23.821], [2.55, 5.405, 19.274], [0.593, 9.262, 13.88], [5.092, 9.792, 17.917], [7.088, 4.114, 17.004], [9.066, 0.64, 23.767], [8.605, 9.042, 14.245], [4.047, 6.915, 17.811], [0.601, 5.762, 19.492], [6.624, 0.64, 23.817], [3.404, 4.391, 16.572], [3.817, 0.643, 23.765], [1.379, 4.144, 23.823], [10.444, 7.643, 22.29], [0.079, 2.151, 19.137], [6.11, 10.17, 16.346], [10.443, 4.14, 22.297], [6.752, 1.596, 15.988], [9.034, 5.893, 21.806], [9.071, 7.644, 23.759], [3.787, 5.888, 21.806], [2.528, 9.395, 23.387], [3.784, 2.395, 21.811], [5.191, 4.136, 22.297], [1.583, 3.191, 14.591], [6.308, 5.886, 22.006], [2.435, 6.201, 16.955], [0.182, 7.606, 20.216], [7.768, 6.554, 16.932], [7.295, 2.041, 11.811], [5.309, 3.668, 14.198], [10.312, 5.085, 11.0], [9.706, 0.96, 14.565], [0.09, 9.039, 16.515], [7.945, 6.624, 18.475], [6.198, 4.771, 13.56], [9.402, 6.364, 15.123], [9.143, 4.87, 16.582], [2.046, 7.524, 15.482], [2.286, 10.216, 15.549], [0.761, 4.583, 17.233], [0.314, 1.683, 17.169], [7.026, 3.65, 18.837], [10.395, 2.791, 13.671], [3.331, 3.06, 13.466], [6.7, 6.049, 19.145], [7.677, 4.589, 14.065], [9.034, 5.514, 18.716], [5.413, 3.148, 16.289], [5.726, 6.117, 13.99], [9.382, 3.288, 15.46]]}, "structure_after_r2SCAN": {"cell_angstrom": [10.5, 10.5, 29.0], "elements": "O O O O Si O Si O O O O O Si O O Si Si Si O Si Si O O O Si O Si O O Si O O O Si O O O O O Si Si O O Si O O O O O Si Si O O O O O O Si Si O Si O O O Si Si O O Si O O Si O Hf Hf O O O O O O O O O O O O Hf O O Hf Hf O O O Hf Hf O O Hf O Hf Hf O Hf Hf Hf Hf O O Hf O Hf O O O O O O O O O O Hf O O O O Hf Hf Hf Hf O O O O Hf O Hf O O Hf O O O O Sc O O P P O Sc O O O O Sc Sc Sc O O O Sc O O", "tags": "0100111100100001010001101111000100100000111011001000101111110001101011012121122222111221122212221112111211211122221211112111212221121222222121111111111111111111111111", "positions_angstrom": [[7.958, 3.794, 7.537], [5.911, 8.301, 9.906], [5.118, 6.359, 5.237], [9.864, 5.05, 5.986], [2.945, 9.648, 9.51], [0.831, 2.885, 9.688], [3.226, 4.901, 10.515], [5.044, 9.999, 14.755], [9.252, 0.925, 7.688], [0.346, 1.408, 5.555], [3.537, 3.982, 11.801], [6.62, 9.999, 7.551], [1.799, 3.466, 8.499], [5.679, 4.941, 7.326], [5.818, 0.955, 5.378], [1.469, 8.846, 15.276], [1.825, 1.175, 6.233], [4.652, 7.649, 10.817], [1.164, 7.209, 6.444], [4.845, 2.131, 5.929], [5.746, 4.946, 5.693], [6.386, 3.469, 9.616], [6.817, 9.891, 12.391], [1.703, 10.051, 6.238], [0.964, 1.412, 10.488], [4.304, 6.126, 10.342], [8.966, 5.755, 13.671], [8.72, 4.009, 10.658], [5.318, 7.782, 7.567], [0.31, 5.913, 7.018], [3.46, 8.271, 5.892], [0.782, 1.917, 11.998], [8.858, 8.914, 8.717], [5.643, 9.071, 8.5], [3.291, 8.549, 10.628], [2.117, 8.838, 8.317], [7.311, 4.863, 5.228], [4.976, 3.59, 5.177], [1.847, 2.175, 7.521], [2.095, 8.552, 6.719], [9.471, 7.557, 9.225], [3.462, 1.027, 13.279], [7.785, 0.332, 10.009], [9.296, 1.217, 6.059], [10.116, 4.836, 12.952], [3.211, 3.925, 9.153], [4.357, 10.012, 8.818], [9.771, 6.56, 8.043], [5.112, 7.778, 12.319], [6.4, 3.652, 8.01], [5.002, 7.804, 5.967], [8.697, 2.614, 5.483], [9.722, 7.0, 10.628], [8.28, 0.032, 5.509], [10.37, 0.366, 9.871], [8.148, 6.874, 12.873], [1.719, 5.472, 10.606], [9.039, 0.071, 9.041], [7.756, 0.44, 11.66], [1.105, 6.957, 17.897], [6.719, 10.214, 5.914], [3.318, 1.574, 5.655], [5.481, 2.404, 7.439], [9.268, 0.06, 12.218], [9.824, 10.038, 13.655], [8.514, 4.124, 6.04], [2.298, 0.522, 10.094], [6.064, 8.851, 5.289], [7.27, 3.458, 10.988], [6.418, 4.485, 12.0], [1.253, 4.799, 7.75], [3.71, 0.399, 14.732], [6.566, 2.245, 21.955], [8.797, 8.205, 16.107], [8.03, 2.242, 23.348], [5.578, 2.436, 18.165], [5.368, 3.993, 20.077], [1.312, 5.745, 21.958], [1.313, 9.249, 21.955], [1.315, 2.248, 21.965], [9.288, 9.258, 21.757], [4.077, 7.499, 23.714], [8.876, 2.31, 18.368], [10.733, 0.206, 19.788], [6.812, 8.288, 15.537], [6.883, 3.99, 23.777], [4.04, 9.259, 21.759], [2.163, 2.863, 16.56], [2.466, 2.28, 18.662], [4.075, 3.997, 23.725], [5.453, 7.493, 22.248], [8.035, 5.742, 23.347], [4.921, 0.568, 20.115], [1.638, 7.498, 23.767], [9.291, 2.246, 21.766], [5.447, 0.495, 22.247], [6.666, 8.156, 13.452], [5.185, 7.633, 20.168], [8.358, 10.066, 16.823], [10.697, 0.498, 22.25], [8.72, 7.919, 18.586], [0.576, 8.866, 18.758], [4.296, 9.274, 19.474], [6.888, 7.493, 23.773], [4.674, 5.878, 19.494], [8.974, 1.538, 16.397], [8.035, 9.247, 23.344], [4.208, 2.324, 19.613], [2.451, 9.249, 18.875], [3.898, 1.742, 15.732], [2.785, 5.745, 23.344], [6.562, 9.244, 21.958], [2.784, 2.246, 23.352], [9.322, 3.997, 23.721], [0.363, 3.8, 20.09], [1.631, 0.495, 23.776], [2.776, 5.274, 19.222], [0.709, 9.179, 13.835], [5.274, 9.717, 17.855], [7.311, 3.989, 16.965], [9.322, 0.494, 23.722], [8.717, 9.027, 14.252], [4.256, 6.813, 17.79], [0.841, 5.651, 19.471], [6.88, 0.495, 23.773], [3.648, 4.266, 16.544], [4.073, 0.498, 23.721], [1.634, 3.999, 23.779], [10.7, 7.498, 22.245], [0.308, 2.029, 19.098], [6.298, 10.105, 16.303], [10.699, 3.994, 22.253], [6.948, 1.509, 15.888], [9.29, 5.748, 21.761], [9.327, 7.499, 23.714], [4.042, 5.743, 21.761], [2.784, 9.25, 23.342], [4.04, 2.25, 21.766], [5.447, 3.991, 22.252], [1.786, 3.092, 14.554], [6.564, 5.741, 21.962], [2.662, 6.104, 16.903], [0.423, 7.493, 20.174], [7.995, 6.429, 16.893], [7.358, 2.034, 11.818], [5.467, 3.613, 14.144], [10.379, 5.033, 10.958], [9.891, 0.904, 14.554], [0.287, 8.947, 16.471], [8.177, 6.495, 18.431], [6.324, 4.752, 13.536], [9.592, 6.329, 15.063], [9.416, 4.819, 16.53], [2.223, 7.422, 15.424], [2.489, 10.095, 15.446], [1.004, 4.494, 17.12], [0.511, 1.626, 17.117], [7.235, 3.517, 18.796], [10.555, 2.756, 13.69], [3.51, 2.948, 13.414], [6.944, 5.903, 19.102], [7.802, 4.582, 14.045], [9.287, 5.404, 18.655], [5.627, 3.066, 16.238], [5.823, 6.08, 13.98], [9.534, 3.232, 15.422]]}, "run_times": ["melt and quench of 2 cells with the learned potential PET-MAD, 64 runs (166 atoms): 2,189 to 5,757 s each on 4 vCPUs (AMD EPYC, Intel Xeon).", "r²SCAN relaxation, 128 runs (166 atoms): 149 to 872 s each on 16 vCPUs (AMD EPYC, Intel Xeon).", "HSE06 single point, 4 runs (166 atoms): 520 to 951 s each on 16 vCPUs (AMD EPYC, Intel Xeon)."]}